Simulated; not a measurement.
{"formula": "BaB2S4", "space_group": "R-3", "property": "relaxed structure and formation energy", "method": {"name": "r²SCAN+rVV10", "program": "dft"}, "notes": ["A learned potential took the relaxation's first steps, and DFT finished it. No distortion of lower symmetry was looked for, except any that an order of spins or orbitals brings, so the crystal may be unstable against one.", "The hull is built from a list of measured and predicted phases of these elements, in the same method. Most of those were relaxed by a learned potential and then loosely by DFT, which in a few left the potential's cell as it was.", "A label such as Ba1 counts that element's sites, in the structure's order.", "The formation energy is relative to bcc Ba, α-rhombohedral B and orthorhombic S₈.", "The gap in r²SCAN+rVV10 is typically 20 to 30% too narrow, by our tests."], "structure": {"cell": {"a": 8.825, "c": 22.445}, "sites": [["Ba", "3a", 0, 0, 0], ["Ba", "6c", 0, 0, 0.1998], ["B", "18f", 0.0328, 0.2133, 0.5806], ["S", "18f", 0.0347, 0.2274, 0.415], ["S", "18f", 0.0357, 0.2775, 0.9052]], "relaxed_in": "r²SCAN+rVV10", "before_relaxation": {"source": "a guess, made by putting other elements into another crystal's structure, and relaxing or resizing it with learned potentials", "space_group": "R-3", "cell": {"a": 8.79, "c": 23.888}, "sites": [["Ba", "3a", 0, 0, 0], ["Ba", "6c", 0, 0, 0.1924], ["B", "18f", 0.0306, 0.214, 0.5771], ["S", "18f", 0.0324, 0.2268, 0.4208], ["S", "18f", 0.0411, 0.2807, 0.9069]]}}, "values": {"formation_energy_eV_per_atom": -1.13, "energy_above_hull_meV_per_atom": 34, "cohesive_energy_eV_per_atom": 5.01, "band_gap_eV": 3.17, "gap_is_direct": false, "least_direct_gap_eV": 3.21, "density_g_per_cm3": 2.83, "volume_Å3_per_atom": 24.03, "magnetic_order": "none", "dimensions_of_bonding": 3, "is_polar": false, "nearest_neighbours_Å": {"B–S": 1.79, "Ba–S": 3.14}, "neighbours": {"Ba1": "6 S at 3.14 Å [BaS₆ octahedron, angles 79 to 101°]", "Ba2": "9 S (3 at 3.23, 3 at 3.30 and 3 at 3.62 Å)", "B": "3 S (1 at 1.79 and 2 at 1.82 Å)", "S1": "2 B at 1.82 Å (113° apart) and 1 Ba at 3.62 Å", "S2": "1 B at 1.79 Å and 3 Ba (1 at 3.14, 1 at 3.23 and 1 at 3.30 Å)"}, "shortest_distances_of_other_pairs_Å": {"Ba–B": 4.02}, "lowest_mixture_of_other_formulas": [{"formula": "BaB4S7", "space_group": "Pmn2_1", "share_of_atoms": 0.714, "formation_energy_eV_per_atom": -0.896, "structure_is_from": "Alexandria"}, {"formula": "Ba7B4S13", "space_group": "C2/c", "share_of_atoms": 0.286, "formation_energy_eV_per_atom": -1.761, "structure_is_from": "the Materials Project"}], "energy_above_that_mixture_meV_per_atom": 13}, "measured": ["Measured on BaB2S4 (Cc): volume 20.99 Å³/atom (diffraction)."], "notes_on_the_results": {"notes": ["Through its 6 S, Ba1 shares faces with 2 Ba, and corners with 6 Ba (Ba–S–Ba 136°) and 6 B. Through its 9 S, Ba2 shares a face with 1 Ba, edges with 3 Ba and 3 B, and corners with 3 Ba and 6 B. Through its 3 S, B shares an edge with 1 Ba, and corners with 3 Ba and 2 B (B–S–B 113°).", "The crystal lies 34 meV per atom above another structure of this formula, a measured one (COD 1510637) in space group Cc. That structure has a formation energy of −1.165 eV per atom and 21.1 Å³ per atom, and is listed with 14 atoms in its primitive cell. On its own mesh of k-points, that structure's gap is 3.0 eV in r²SCAN+rVV10.", "No moments survive from a start with parallel spins.", "The band gap is indirect, from a point near k = (0.63, −0.35, 0.47) to the zone-boundary point k = (0, 0.5, 1). At their nearest, the two edges' k-points lie 0.25 Å⁻¹ apart. The least direct gap lies at a point near k = (0.59, −0.4, 0.63). Here k is in the reciprocal axes of the conventional cell."], "on_the_method": {"known_error": "On compounds with a large volume per atom in our tests, it missed measured formation enthalpies by 0.06 eV per atom and volumes by 1.7% on average. Its competing phases and elements may have used any of our builds. Put on one zero, their energies agreed within 0.13 meV per atom in nine of ten, but about one magnetic run in fifty ended in another state."}}, "run_times": {"relaxation_and_ground_state": ["The learned potential PET-MAD, first guess at the structure, which DFT may not use (21 atoms): 13 s on 4 vCPUs (AMD EPYC).", "r²SCAN+rVV10 single point, 2 runs (21 atoms): 7 s (25 k-points, spin-polarised) and 7 s (98 k-points) on 16 vCPUs (AMD EPYC).", "r²SCAN+rVV10 relaxation (21 atoms, 25 k-points, 8 steps): 10 s on 16 vCPUs (AMD EPYC).", "r²SCAN+rVV10 single point with band energies, 3 runs (21 atoms, 25 k-points): from 9 s (bands at 39 k-points) to 18 s (bands at 30 k-points) on 16 vCPUs, summing to 37 s.", "Together these used 17 vCPU-minutes."]}}